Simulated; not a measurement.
{"step": "SiH4* → SiH3* + H*", "covered_by": "PF3*, 7 in the cell, or 4.4 a nm²", "face": "PtSi(011)", "about": "Part of a network of reactions for the thermal atomic layer deposition of PtSi on itself. The slab was cut from the crystal at rev-vdW-DF2's lattice (a = 5.657, b = 3.626, c = 5.967 Å), and is 8.2 Å thick, with its lowest 50% of atoms held and Si outermost. In rev-vdW-DF2 it had the lowest surface energy of 37 endings of 9 low-index faces that aren't polar, each in its smallest cell, at chemical potentials midway between those of the film's equilibria with its two neighbouring solids. In rev-vdW-DF2's tests of this slab with Cl, CO and an adatom, a finer k-mesh than the energies' moved an energy of adsorption by up to 0.02 eV (1.4%), and more held layers by 0.11 eV (9.7%), where the percentages are of those energies' mean size.", "method": "Plane-wave PAW DFT in our DFT code. rev-vdW-DF2 made the structures and vibrations, from starts that learned potentials proposed, and r²SCAN+rVV10, optB88-vdW and RPBE are single points on those structures. optB88-vdW is close kin to rev-vdW-DF2, so their agreement shows little. RPBE has no dispersion, so it binds large fragments too weakly, to the slab and to each other. A star marks what is adsorbed. Energies are electronic, with no zero-point energy unless they say so. PET-MAD ran with D3 dispersion. The slab is Pt48Si48, with its lowest 48 atoms held, in a cell of 1.58 nm² by 30 Å, with a dipole correction. Its k-mesh is 2×2 shifted for structures and 2×2 shifted for energies, which are extrapolated from a Gaussian smearing of 0.2 eV. Each energy had a search for lower electronic states. rev-vdW-DF2's also tested for a magnet, and the other methods have spin only where it found one. In a bond or a structure the slab's atoms are marked (s) and the layer's (l), and z is from the slab's highest atom under the layer alone. Atoms count as bonded within 1.22 times the sum of their covalent radii plus 0.1 Å, and hollows of different stacking aren't told apart. Wavenumbers are with the slab held still, so by the reduced mass the stretch of a bond to one of its atoms is too low, by up to about half where that atom is much the lighter. The layer is held still too, so the stretch of a heavy atom's bond to one of its light atoms can be several times too low. The layer's copies are spectators, and whatever the equation names is added to them. Every structure has that same count, which stay whole on the slab but are arranged anew, and its energy is taken against the layer alone, as its own search arranged it, which needn't be the lowest way. What is added can squeeze the spectators into the rest of a small cell, which can cost more than on a wide face at this coverage. Only a metal atom that is added, bare or in a complex, may bond to spectators, and not if one of its ligands is their like. Any other bond to one counts as another species, and so as another step. Whether such a layer would form, or last at a process's temperature, isn't tested here. Each reactant and product is at its lowest found, in a cell of its own with the whole layer. But SiH4* was sought by landing the free molecule, so a lower form may lie behind a barrier. A path may pass through such a form, and the values still count from the given one.", "the_layer_alone_in_rev-vdW-DF2": {"copies_by_their_bonds": {"P to 1 Pt": 3, "P to 1 Si": 2, "P to 2 Si": 2}}, "search": "The learned potential PET-MAD began 18 scans and 40 guesses with the bonds half made, tried tops in 112 further arrangements of the spectators, and refined the lowest.", "known_errors": ["Against 15 barriers of small molecules on Ru, Rh, Ir and NiAl, derived from measurements (three are those of functionals that match molecular beams, one of them RPBE), the mean absolute error was 0.41 eV (46% of the mean size) in rev-vdW-DF2, 0.50 (55%) in r²SCAN+rVV10, 0.35 (39%) in optB88-vdW and 0.16 (18%) in RPBE. On average rev-vdW-DF2 put the 7 from the gas 0.56 eV (77%) too low, the 5 splittings on the surface 0.29 eV (31%) too low and the 3 recombinations 0.28 eV (22%) too high. In rev-vdW-DF2, 29 differences between them of over 0.2 eV (0.87 on average) were 58% off, and 86% had the right sign. So rev-vdW-DF2 missed our pass mark (0.2 eV and 25%, with differences under 50% off and 85% right in sign). RPBE met it. Trends between faces are barely tested. No measured case had a halogen, a precursor or a large ligand, or was on Mo or a silicide.", "That check is of clean faces. Among spectators only two values were checked, water's binding among O on Ru and CO's barrier to burning among O on Rh (with 0.44 of a layer, against the measured 0.5), and the mean absolute error was 0.18 eV (20% of the mean size) in rev-vdW-DF2, 0.33 (37%) in r²SCAN+rVV10, 0.18 (21%) in optB88-vdW and 0.27 (30%) in RPBE. These are too few for a pass.", "A lower arrangement may exist. A fragment that is no step's reactant has seldom had such a start.", "Of 161 random states and tops on covered faces, a search twice as long from another seed found one lower by over 0.1 eV for 29 (18%), by 1.12 eV at most, and only a higher one for 25. It found one for 1 of the 2 that had none.", "In 14 random cases with no spin in the narrower cells, VASP's r²SCAN+rVV10 gave the saddles' heights over their two ends within 0.008 eV of this program's on average (1.0% of their mean size), and 0.04 eV at worst."], "outcome": "Its barrier is unknown, which doesn't show that the step is slow. At the top that was found, a spectator had reacted or been pushed off, or an atom of the slab had left its site. That may mean that the layer leaves it no room or reacts with it, or only that the search failed.", "reaction_energy_eV": {"covered": {"rev-vdW-DF2": -1.28, "r²SCAN+rVV10": -1.62, "optB88-vdW": -1.19, "RPBE": -0.99, "range": "0.63 eV, 50% of their mean size (0.43 eV without RPBE)", "signs": "agree"}, "clean": {"rev-vdW-DF2": -1.32, "r²SCAN+rVV10": -1.63, "optB88-vdW": -1.26, "RPBE": -1.31}}, "doubts": ["Some of these results are doubtful; see the notes after them."], "notes_on_the_results": {"doubts": ["H*, with the layer, moves an atom of the slab by about 1.25 Å, so it doesn't simply lie on the face as that was cut.", "In rev-vdW-DF2 3 of 6 starts of SiH3* didn't stay as they were. The lowest of those bonded to a spectator, or changed or pushed off one, 0.36 eV above the given state."]}, "run_times": ["a search for a fragment's layers with the learned potential PET-MAD (144 atoms): 4,446 s on 16 vCPUs (AMD EPYC).", "anneals by molecular dynamics, and relaxations with a learned potential, and not DFT (124 atoms): 162 s on one shared H100.", "relaxations with a learned potential, and not DFT (124 atoms): 2 s on one shared H100.", "rev-vdW-DF2 relaxation of a slab in our DFT code, 4 runs (124 atoms): 294 to 416 s each on 16 vCPUs (AMD EPYC).", "rev-vdW-DF2 single point on a slab in our DFT code, with a search for lower electronic states, 3 runs (124 to 129 atoms): 105 to 1,330 s each on 16 vCPUs (AMD EPYC, Intel Xeon).", "a search for a fragment's poses with the learned potential PET-MAD (101 atoms): 230 s on 16 vCPUs (Intel Xeon).", "a search for a step's saddles with the learned potential PET-MAD, 2 runs (101 to 129 atoms): 1,225 to 2,963 s each on 16 vCPUs (AMD EPYC).", "a search for a fragment's poses among spectators with the learned potential PET-MAD (129 atoms): 1,114 s on 16 vCPUs (AMD EPYC).", "rev-vdW-DF2 search for a saddle and its ends in our DFT code, with the learned potential PET-MAD choosing the steps (129 atoms): 3,903 s on 16 vCPUs (Intel Xeon).", "r²SCAN+rVV10 single point on a slab in our DFT code, with a search for lower electronic states, 2 runs (124 to 129 atoms): 141 to 312 s each on 16 vCPUs (AMD EPYC).", "optB88-vdW single point on a slab in our DFT code, with a search for lower electronic states, 2 runs (124 to 129 atoms): 80 to 173 s each on 16 vCPUs (AMD EPYC, Intel Xeon).", "RPBE single point on a slab in our DFT code, with a search for lower electronic states, 2 runs (124 to 129 atoms): 27 to 60 s each on 16 vCPUs (AMD EPYC).", "rev-vdW-DF2 force constants of an adsorbate by finite differences in our DFT code (129 atoms): 2,426 s on 16 vCPUs (Intel Xeon)."]}